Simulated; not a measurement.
{"formula": "LaInO3", "space_group": "P6_3cm", "property": "band gap", "method": {"name": "HSE06, without phonons or spin–orbit coupling, but for the values that name the coupling", "program": "dft", "known_error": "In our tests on 31 oxides and halides of Zn, Cd, Ga, In, Ge, Sn or Sb, HSE06's gap was nearly always narrower than the measured one, by 0.55 eV on average."}, "notes": ["HSE06's band edges were sought on its k-mesh, at points where the ground state's bands lie at or near their edges, and where its own levels pointed to a narrower gap. So a place that symmetry doesn't fix is usually taken from those bands, and is only rough.", "Coordinates of k are in the reciprocal axes of the conventional cell."], "structure": {"cell": {"a": 6.61, "c": 12.437}, "sites": [["La", "2a", 0, 0, 0], ["La", "4b", "1/3", "2/3", 0.0302], ["In", "6c", 0.3337, 0, 0.2682], ["O", "2a", 0, 0, 0.2886], ["O", "4b", "1/3", "2/3", 0.2524], ["O", "6c", 0.3136, 0, 0.1012], ["O", "6c", 0.3531, 0, 0.4347]], "relaxed_in": "r²SCAN", "starting_structure": "a calculated one from the Alexandria database"}, "values": {"band_gap_eV": 3.64, "gap_type": "indirect", "valence_top_at": "near k = (0.25, 0, 0)", "conduction_bottom_at": "Γ", "least_direct_gap_eV": 3.78, "least_direct_gap_at": "near k = (0.05, 0, 0)", "band_gap_with_spin_orbit_eV": 3.63}, "ground_state": {"method": "r²SCAN", "program": "dft", "energy_above_hull_meV_per_atom": 25, "band_gap_eV": 2.71, "magnetic_order": "none"}, "notes_on_the_results": {"notes": ["At their nearest, the two edges' k-points lie 0.27 Å⁻¹ apart.", "The gap with spin–orbit coupling is HSE06's, less the 0.01 eV that the coupling takes from the gap in r²SCAN on this structure.", "The remaining notes are on the crystal's structure and ground state.", "The crystal lies 25 meV per atom above another structure of this formula, a measured one (COD 2013696) in space group Pnma."]}, "run_times": {"this_property": ["HSE06 single point with band energies (30 atoms, 32 k-points, bands at 3 k-points): 77 s on 16 vCPUs (AMD EPYC).", "r²SCAN+SOC single point with band energies (30 atoms, 32 k-points, with a search for the band edges over many further k-points): 2.1 min on 16 vCPUs (AMD EPYC).", "Together these used 54 vCPU-minutes.", "Of these, the runs added for a study of the band edges with spin–orbit coupling (methods run: r²SCAN+SOC) used 34 vCPU-minutes.", "A calculation may also rest on runs that weren't added for it."]}}